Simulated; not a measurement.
{"formula": "Sr5(BO3)3Br", "space_group": "C222_1", "property": "second-order optical susceptibility", "method": {"name": "r²SCAN perturbation theory to third order, for the electrons at low frequency with the ions held", "program": "The DFT code, with our own scripts for the figures over directions", "known_error": "In our tests on 17 crystals with gaps over 1.5 eV in r²SCAN, a main entry was typically 15% from the one measured with infrared light and at worst 3 times it, in NaNO₂, and small entries were far rougher."}, "notes": ["The response has local fields but no excitons, and keeps r²SCAN's own gap, which is about 4.6 eV on its k-mesh, though a mesh can miss the band edges.", "d is half of χ⁽²⁾, in Voigt's notation with x, y and z along a, b and c. Symmetry, and Kleinman's at low frequency, gives the entries that aren't listed, and all change sign in the inverted crystal.", "A powder's d is Kurtz and Perry's root mean square over orientations, which ignores phase matching. The largest d is a size, without its sign.", "Miller's ratio is the powder's d over the cube of the mean linear susceptibility.", "The remaining notes are on the crystal's structure and ground state.", "The gap in r²SCAN is typically 20 to 30% too narrow, by our tests."], "values": {"powder_d_pm_per_V": 0.54, "largest_d_with_pump_and_harmonic_polarised_alike_pm_per_V": 0.74, "light_polarised_for_that_d": "at θ = 55° from z and φ = 45° from x", "d_pm_per_V": {"d14": 0.64}, "refractive_indices_for_light_polarised": {"along a": 1.743, "along b": 1.726, "along c": 1.729}, "miller_ratio_pm_per_V": 0.067}, "structure": {"cell": {"a": 10.052, "b": 14.142, "c": 7.584}, "sites": [["Sr", "4a", 0.2423, 0, 0], ["Sr", "4b", 0, 0.3631, 0.25], ["Sr", "4b", 0, 0.6355, 0.25], ["Sr", "8c", 0.1375, 0.1305, 0.4282], ["B", "4a", 0.627, 0, 0], ["B", "8c", 0.1947, 0.2113, 0.0278], ["O", "4a", 0.4887, 0, 0], ["O", "8c", 0.1174, 0.1469, 0.1166], ["O", "8c", 0.1429, 0.2988, 0.986], ["O", "8c", 0.1738, 0.3112, 0.4856], ["O", "8c", 0.1918, 0.498, 0.8399], ["Br", "4b", 0, 0.9378, 0.25]], "relaxed_in": "r²SCAN", "starting_structure": "a calculated one from the Materials Project"}, "ground_state": {"method": "r²SCAN", "program": "dft", "energy_above_hull_meV_per_atom": 10, "magnetic_order": "none"}, "run_times": {"this_property": ["r²SCAN DFPT Raman tensors and χ⁽²⁾ with their ground state (36 atoms, 2×2×2 k-mesh, 36-point k-mesh for the density and further k-points of its own for the field's response): 2.6 min on 16 vCPUs (AMD EPYC)."]}}